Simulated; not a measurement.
{"formula": "Be2AmSi2O7", "space_group": "Pmn2_1", "property": "relaxed structure and formation energy", "method": {"name": "r²SCAN", "program": "dft", "known_error": "On compounds of Pa to Cm in our tests, with or without rVV10, it missed over 50 measured formation enthalpies by 0.07 to 0.08 eV per atom and 147 volumes by 2.2% on average."}, "notes": ["DFT took every step of the relaxation. No distortion of lower symmetry was looked for, except any that an order of spins or orbitals brings, so the crystal may be unstable against one.", "The values with spin–orbit coupling rest on a further run, with no atom moved and the spins started along c. All the others leave it out. With Pa to Cm we haven't tested the coupling's effect on the formation energy against measurement, and it can differ much between functionals and between programs.", "The hull is built from a list of measured and predicted phases of these elements, in the same method. Most of those were relaxed by a learned potential and then loosely by DFT, which in a few left the potential's cell as it was.", "In our tests the cohesive energies of Th to Cm missed by up to 1 eV per atom.", "The density takes Am's mass number as 243.", "A label such as O1 counts that element's sites, in the structure's order.", "Our list of phases has no other structure of this formula, so none was compared.", "Nearly all the compounds of Am from which the hull is built are copies of like elements' compounds, so a missing competing phase is likelier than usual.", "A partly filled 5f shell has several states in r²SCAN, and a calculation can end in one that is up to 0.1 eV per atom above the lowest, with another gap and another ranking of the magnetic orders. In our tests against measurement, r²SCAN bound trivalent americium too weakly, by about 0.8 eV for each Am atom, and tetravalent by 0.4. So it can make americium divalent where it really isn't.", "The moments on americium are the spins alone, without the orbital moment. In trivalent americium, the usual kind, the orbital moment cancels the spin, so americium may really have no moment.", "Americium has no stable isotope, so this crystal is radioactive.", "With spin–orbit coupling a gap in r²SCAN is usually too narrow, so it needn't be nearer the real one than the gap without.", "r²SCAN can choose the wrong magnetic order, or give one to a crystal that really has none."], "caution": "Some of these results are doubtful; see the notes after them.", "structure": {"cell": {"a": 11.515, "b": 4.83, "c": 4.601}, "sites": [["Be", "4b", 0.2496, 0.1681, 0], ["Am", "2a", 0, 0.8076, 0.0031], ["Si", "4b", 0.1272, 0.328, 0.5125], ["O", "2a", 0, 0.212, 0.3958], ["O", "4b", 0.1311, 0.2754, 0.8581], ["O", "4b", 0.1348, 0.6528, 0.4348], ["O", "4b", 0.2272, 0.1411, 0.3548]], "relaxed_in": "r²SCAN", "before_relaxation": {"source": "a guess, made by putting other elements into another crystal's structure, with its cell estimated from like compounds, by learned potentials and a fit to DFT's volumes", "space_group": "Pmn2_1", "cell": {"a": 11.526, "b": 4.836, "c": 4.605}, "sites": [["Be", "4b", 0.2483, 0.1672, 0], ["Am", "2a", 0, 0.8152, 0.0157], ["Si", "4b", 0.1274, 0.329, 0.5108], ["O", "2a", 0, 0.218, 0.3898], ["O", "4b", 0.1297, 0.2709, 0.8544], ["O", "4b", 0.1363, 0.6539, 0.4332], ["O", "4b", 0.2276, 0.1427, 0.354]]}}, "values": {"formation_energy_eV_per_atom": -3.03, "energy_above_hull_meV_per_atom": 12, "cohesive_energy_eV_per_atom": 6.29, "band_gap_eV": 1.28, "gap_is_direct": true, "least_direct_gap_eV": 1.28, "density_g_per_cm3": 5.57, "volume_Å3_per_atom": 10.66, "magnetic_order": "ferromagnetic", "kind_of_order_is_decided_in_this_method": false, "net_moment_μB_per_formula_unit": 7.0, "formation_energy_with_spin_orbit_eV_per_atom": -3.007, "band_gap_with_spin_orbit_eV": 0.58, "dimensions_of_bonding": 3, "is_polar": true, "nearest_neighbours_Å": {"Be–O": 1.6, "Si–O": 1.61, "Am–O": 2.63}, "neighbours": {"Be": "4 O (1 at 1.60, 1 at 1.62 and 2 at 1.66 Å) [BeO₄ tetrahedron, angles 105 to 117°]", "Am": "11 O at 2.63 to 3.22 Å [4 more O at 3.40 to 3.47 Å]", "Si": "4 O (2 at 1.61, 1 at 1.63 and 1 at 1.66 Å) [SiO₄ tetrahedron, angles 107 to 114°]", "O1": "2 Si at 1.66 Å (124° apart) and 1 Am at 2.66 Å", "O2": "1 Be at 1.60 Å, 1 Si at 1.61 Å and 2 Am at 2.80 and 3.05 Å", "O3": "1 Si at 1.61 Å, 1 Be at 1.62 Å and 2 Am at 2.63 and 3.13 Å", "O4": "1 Si at 1.63 Å, 2 Be at 1.66 Å and 1 Am at 3.22 Å"}, "shortest_distances_of_other_pairs_Å": {"Be–Si": 2.76, "Be–Be": 2.82, "Si–Si": 2.93, "Be–Am": 3.36, "Am–Si": 3.55}, "lowest_mixture_of_other_formulas": [{"formula": "Be2SiO4", "space_group": "R-3", "share_of_atoms": 0.583, "formation_energy_eV_per_atom": -3.012, "structure_is_from": "the Materials Project"}, {"formula": "Am5Si3O13", "space_group": "P6_3/m", "share_of_atoms": 0.35, "formation_energy_eV_per_atom": -3.239, "structure_is_by_analogy": true}, {"formula": "SiO2", "space_group": "P3_221", "share_of_atoms": 0.05, "formation_energy_eV_per_atom": -3.021, "structure_is_from": "the Materials Project"}, {"formula": "Si", "share_of_atoms": 0.017}], "energy_above_that_mixture_meV_per_atom": 12}, "notes_on_the_results": {"notes": ["Through its 4 O, Be shares edges with 2 Am, and corners with 2 Be (Be–O–Be 116°), 2 Am and 4 Si. Through its 11 O, Am shares edges with 4 Be, 4 Am and 2 Si, and corners with 4 Be and 8 Si. Through its 4 O, Si shares an edge with 1 Am, and corners with 4 Be, 4 Am and 1 Si (Si–O–Si 124°).", "The formation energy is relative to hcp Be, distorted double hcp Am (antiferromagnetic in r²SCAN, unlike the real metal), diamond Si and O₂ molecules.", "The relaxed crystal is itself among the listed phases, one built by analogy with a form of BaBe₂Si₂O₇.", "The magnetic order is undecided, since the lowest states are too close to rank with confidence.", "The gap depends on the order: in r²SCAN and on the same k-points, another state, with opposed spins and no net moment, has a gap that is 0.20 eV wider.", "The band gap is direct, at Γ. Both edges of the gap belong to the majority spin. r²SCAN puts the filled 5f levels of americium too high and the empty ones too low, so the real gap may be much wider than r²SCAN's, as it was by 1.5 to 2 eV in our tests of three dioxides."]}, "run_times": {"relaxation_and_ground_state": ["r²SCAN single point, 5 runs (24 atoms, spin-polarised): from 92 s to 1.8 min (both of those: 40 k-points, light settings) on 4 vCPUs (Intel Xeon), summing to 8.3 min.", "r²SCAN single point, 8 runs (spin-polarised): from 13 s (48 atoms, 24 k-points, light settings) to 81 s (24 atoms, 168 k-points) on 16 vCPUs, summing to 4.9 min.", "r²SCAN relaxation (24 atoms, 40 k-points, spin-polarised, 7 steps): 2.3 min on 16 vCPUs (Intel Xeon).", "r²SCAN single point with band energies, 3 runs (24 atoms, spin-polarised): from 38 s (24 k-points, bands at 15 k-points) to 1.9 min (168 k-points, bands at 79 k-points) on 16 vCPUs (Intel Xeon), summing to 4.0 min.", "r²SCAN+SOC single point with band energies, 2 runs (24 atoms, 24 k-points): 3.2 min (bands at 15 k-points) and 4.3 min (with a search for the band edges over many further k-points) on 16 vCPUs.", "Together these used 5.5 vCPU-hours."]}}